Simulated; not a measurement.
{"formula": "Hf2Ru5B2As", "space_group": "P4/mbm", "property": "electric field gradients and quadrupole couplings", "method": {"name": "r²SCAN", "program": "dft", "known_error": "In our tests on 74 crystals, 83 quadrupole couplings of various elements lay typically 10% from the measured ones, and within 25% four times in five, though small ones can be far off."}, "notes": ["The gradients are for atoms at rest. Vzz is the tensor's principal value of largest size. A coupling is the size of eQVzz/h, for the isotope's tabulated quadrupole moment Q (Stone, IAEA, INDC(NDS)-0833, 2021). A site's number counts its element's sites in the structure's order.", "Spin–orbit coupling is left out, which can move the gradients at and beside Hf. In our tests it moved some heavy elements' by next to nothing, and Bi's in Bi₂Se₃ by over half."], "caution": "Some of these results are doubtful; see the notes after them.", "values": {"sites": {"Hf": {"Vzz_1e21_V_per_m2": 13.2, "asymmetry": 0.65, "isotope": "177Hf", "quadrupole_coupling_size_MHz": 1076, "highest_NQR_line_MHz": 220}, "Ru1": {"Vzz_1e21_V_per_m2": 7.0, "asymmetry": 0.27, "isotope": "101Ru", "quadrupole_coupling_size_MHz": 77.9, "highest_NQR_line_MHz": 23.0}, "Ru2": {"Vzz_1e21_V_per_m2": 6.48, "asymmetry": 0.82, "isotope": "101Ru", "quadrupole_coupling_size_MHz": 72.1, "highest_NQR_line_MHz": 19.6}, "B": {"Vzz_1e21_V_per_m2": -0.17, "asymmetry": 0.39, "isotope": "11B", "quadrupole_coupling_size_MHz": 0.17, "highest_NQR_line_MHz": 0.087}, "As": {"Vzz_1e21_V_per_m2": 8.03, "asymmetry": 0.0, "Vzz_axis": "along c", "isotope": "75As", "quadrupole_coupling_size_MHz": 60.4, "highest_NQR_line_MHz": 30.2}}}, "structure": {"cell": {"a": 9.296, "c": 3.046}, "sites": [["Hf", "4g", 0.1751, 0.6751, 0], ["Ru", "2c", 0, 0.5, 0.5], ["Ru", "8j", 0.0695, 0.2132, 0.5], ["B", "4g", 0.3769, 0.8769, 0], ["As", "2a", 0, 0, 0]], "relaxed_in": "r²SCAN", "starting_structure": "a calculated one from the Alexandria database"}, "ground_state": {"method": "r²SCAN", "program": "dft", "energy_above_hull_meV_per_atom": 0, "magnetic_order": "none"}, "notes_on_the_results": {"notes": ["By Löwdin's projections, As's p orbital along the axis of Vzz holds 1.05 electrons, and the two across it 1.20 each on average. These counts move charge from anions to cations, so they compare only between sites with like neighbours, and to about 0.03 electron. In our tests an imbalance of under 0.2 electron followed the gradient poorly.", "At Hf, Ru1, Ru2 and B, a coarser mesh of k-points may change the gradient by up to a quarter, or by 0.04 × 10²¹ V/m² where it is small.", "Where the asymmetry is near 1, Vzz's sign and axis say little."]}, "run_times": {"this_property": ["r²SCAN single point with electric field gradients, 2 runs (20 atoms): 18 s (324 k-points) and 20 s (700 k-points) on 16 vCPUs (AMD EPYC).", "r²SCAN single point (20 atoms, 324 k-points): 17 s on 16 vCPUs (AMD EPYC).", "Together these used 15 vCPU-minutes."]}}